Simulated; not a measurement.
{"fragment": "CCCHCO", "formula": "C4HO", "face": "Cu(111)", "about": "Part of a network of reactions for the thermal atomic layer deposition of Cu on itself. The slab was cut from the crystal at rev-vdW-DF2's lattice (a = 3.608 Å), and is 6.2 Å thick, with its lowest 50% of atoms held. In rev-vdW-DF2's tests of this slab with Cl, CO and an adatom, a finer k-mesh than the energies' moved an energy of adsorption by up to 0.02 eV (1.4%), a wider cell (where the site was the same) by 0.03 eV (2.2%), and more held layers by 0.04 eV (3.0%), where the percentages are of those energies' mean size.", "method": "Plane-wave PAW DFT. rev-vdW-DF2 made the structures and vibrations, from starts that learned potentials proposed, and r²SCAN+rVV10, optB88-vdW and RPBE are single points on those structures. optB88-vdW is close kin to rev-vdW-DF2, so their agreement shows little, and RPBE has no dispersion, so it binds large fragments too weakly. A star marks what is adsorbed. Each fragment is alone in its cell on a clean face, where a film that grows is crowded and rough. Energies are electronic, with no zero-point energy unless they say so. The slab is Cu64, with its lowest 32 atoms held, in a cell of 0.90 nm² by 25 Å, with a dipole correction. Its k-mesh is 2×2 shifted for structures and 4×4 shifted for energies, which are extrapolated from a Gaussian smearing of 0.2 eV. Each energy had a search for lower electronic states. rev-vdW-DF2's also tested for a magnet, and the other methods have spin only where it found one. Free molecules and solids were relaxed in rev-vdW-DF2 too, in cells and meshes of their own, and each method has one cutoff for them and the slab. Atoms count as bonded within 1.22 times the sum of their covalent radii plus 0.1 Å, and hollows of different stacking aren't told apart. Wavenumbers are with the slab held still, so by the reduced mass the stretch of a bond to one of its atoms is too low, by up to about half where that atom is much the lighter.", "search": "The learned potential PET-MAD relaxed 112 starts, which were made by docking it at random sites. It then tried 96 changes to the lowest. Another learned potential relaxed 144 more starts. DFT relaxed 5 of the proposed structures.", "known_errors": ["Against 9 binding energies of H, O and small molecules on Ru, Rh and Ir, derived from measurements, the mean absolute error was 0.33 eV (29% of the mean size) in rev-vdW-DF2, 0.49 (43%) in r²SCAN+rVV10, 0.33 (29%) in optB88-vdW and 0.29 (25%) in RPBE. In rev-vdW-DF2, all of them were too strong. RPBE's error is mostly that of NH₃ and two alkanes, which it binds too weakly or not at all. In rev-vdW-DF2, 7 differences between them of over 0.2 eV (0.61 on average) were 25% off, and 100% had the right sign. So rev-vdW-DF2 missed our pass mark (0.2 eV and 25%, with differences under 50% off and 85% right in sign). Trends between faces are barely tested. No measured case had a halogen, a precursor or a large ligand, or was on Mo or a compound.", "A random 75 early fragments were searched again, about three times as hard and from another seed. In rev-vdW-DF2 that found a state over 0.1 eV lower (3% of a mean formation energy) in 6 of them, by at most 0.8 eV. The larger ones among them had had about 50 to 65 starts on PET-MAD, where later ones have 112."], "first_starts_that_became_something_else_on_PET-MAD": {"cyclo[C(O)CCCH]*": 2, "cyclo[CCCH(CO)]*": 1}, "formation_energy_eV": {"reaction": "4 CH4(g) + H2O(g) → CCCHCO* + 8.5 H2(g)", "rev-vdW-DF2": 7.61, "r²SCAN+rVV10": 7.95, "optB88-vdW": 7.55, "RPBE": 9.09, "range": "1.54 eV, 19% of their mean size (0.40 eV without RPBE)", "signs": "agree"}, "in_rev-vdW-DF2": {"bonded": "C to 3 Cu; C to 1 Cu; C to 2 Cu; O to 1 Cu", "bonds_to_the_slab_Å": {"C1–Cu(s)": [1.93, 2.08, 2.1], "C2–Cu(s)": [2.18], "C5–Cu(s)": [2.06, 2.17], "O6–Cu(s)": [2.09]}, "own_bonds_Å": {"C1–C2": 1.28, "C2–C3": 1.4, "C3–H4": 1.1, "C3–C5": 1.41, "C5–O6": 1.27}, "bader_charge_e": -1.14, "bader_charges_e": {"C1": -0.32, "C2": -0.38, "C3": 0.02, "H4": 0.08, "C5": 0.52, "O6": -1.06}, "work_function_eV": {"clean": 5.02, "with_it": 5.06}, "d_band_centre_of_the_bonded_atoms_when_clean_eV": -2.44, "largest_move_of_a_slab_atom_Å": 0.16, "wavenumbers_cm-1": "73 121 154 223 233 264 312 377 431 456 572 720 992 1078 1264 1394 1805 3032", "poses_and_their_eV_above_it_on_the_structures_mesh": [["C to 3 Cu; C to 1 Cu; C to 2 Cu; O to 1 Cu", 0.0], ["C to 3 Cu; C to 1 Cu; C to 2 Cu; O to 1 Cu", 0.03], ["C to 3 Cu; C to 1 Cu; C to 2 Cu; O to 1 Cu", 0.05], ["C to 3 Cu; C to 1 Cu", 0.1]], "structure_Å": "C1 0.00 0.00 1.39; C2 1.17 0.27 1.84; C3 2.38 0.70 2.40; H4 2.40 1.21 3.37; C5 3.58 0.55 1.67; O6 4.73 0.96 2.04; Cu(s) -1.29 -0.71 0.15; Cu(s) -0.03 1.57 0.04; Cu(s) 1.30 -0.80 -0.05; Cu(s) 2.59 1.56 0.03; Cu(s) 3.81 -0.69 0.06; Cu(s) 5.19 1.54 0.09"}, "run_times": ["a search for a fragment's poses with the learned potential PET-MAD (70 atoms): 844 s on 16 vCPUs (Intel Xeon).", "relaxations with a learned potential, and not DFT (70 atoms): 11 s on one shared H100.", "rev-vdW-DF2 relaxation of a slab, 6 runs (64 to 70 atoms): 33 to 351 s each on 16 vCPUs (AMD EPYC, Intel Xeon).", "rev-vdW-DF2 single point on a slab, with a search for lower electronic states, 3 runs (64 to 70 atoms): 22 to 346 s each on 16 vCPUs (AMD EPYC).", "r²SCAN+rVV10 single point on a slab, with a search for lower electronic states, 2 runs (64 to 70 atoms): 210 to 448 s each on 16 vCPUs (AMD EPYC, Intel Xeon).", "optB88-vdW single point on a slab, with a search for lower electronic states, 2 runs (64 to 70 atoms): 73 to 121 s each on 16 vCPUs (Intel Xeon).", "RPBE single point on a slab, with a search for lower electronic states, 2 runs (64 to 70 atoms): 50 to 71 s each on 16 vCPUs (AMD EPYC, Intel Xeon).", "rev-vdW-DF2 force constants of an adsorbate by finite differences in the DFT code (70 atoms): 750 s on 16 vCPUs (AMD EPYC)."]}